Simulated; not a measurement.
{"formula": "Mg2TiSnO6", "space_group": "R3", "property": "infrared spectrum", "method": {"name": "r²SCAN, from the harmonic vibrations at Γ and the Born charges", "program": "dft", "known_error": "In our tests of r²SCAN on 200 measured infrared and Raman lines of 41 crystals, half of the frequencies were within 1.6% and nine in ten within 7%, soft ones worst, but no intensity was compared with a measurement."}, "notes": ["By symmetry, the optical modes are 9A + 9E, seen in both Raman and infrared spectra.", "Only a few kinds of bond are examined in naming a mode's motion, so it may also stretch others.", "The lines are at their harmonic, transverse frequencies. Stability away from Γ wasn't calculated. Intensities are areas, averaged over directions and for a mole of the formula as it's written. A relative one has the largest as 100. Brackets give the direction of the field that is absorbed. Only the main shares of the kinetic energy are given.", "The values leave out spin–orbit coupling.", "The remaining notes are on the crystal's structure and ground state.", "In a wide-gap oxide of Ti, V, Nb, Ta, Mo or W, the gap in r²SCAN is typically 0 to 15% below the measured edge of absorption, by our tests."], "values": {"infrared_active_lines": 18, "strongest_line_cm-1": 424, "its_intensity_km_per_mol": 2164, "total_intensity_km_per_mol": 10274, "highest_polar_longitudinal_frequency_cm-1": 772, "lines": [{"frequency_cm-1": 214, "symmetry": "A (∥ c)", "relative_intensity": 4, "raman_active": true, "kinetic_energy": "Sn 39%, Mg 33%, O 17%"}, {"frequency_cm-1": 242, "symmetry": "E (⊥ c)", "relative_intensity": 33, "raman_active": true, "kinetic_energy": "Sn 42%, O 34%, Ti 18%"}, {"frequency_cm-1": 265, "symmetry": "A (∥ c)", "relative_intensity": 46, "raman_active": true, "kinetic_energy": "Mg 33%, O 29%, Ti 29%"}, {"frequency_cm-1": 283, "symmetry": "E (⊥ c)", "relative_intensity": 35, "raman_active": true, "kinetic_energy": "O 54%, Mg 32%"}, {"frequency_cm-1": 301, "symmetry": "E (⊥ c)", "relative_intensity": 9, "raman_active": true, "kinetic_energy": "O 86%"}, {"frequency_cm-1": 308, "symmetry": "A (∥ c)", "relative_intensity": 41, "raman_active": true, "kinetic_energy": "Mg 64%, O 35%"}, {"frequency_cm-1": 323, "symmetry": "E (⊥ c)", "relative_intensity": 0, "raman_active": true, "kinetic_energy": "Mg 41%, O 32%, Ti 25%"}, {"frequency_cm-1": 371, "symmetry": "E (⊥ c)", "relative_intensity": 33, "raman_active": true, "kinetic_energy": "Mg 47%, O 39%"}, {"frequency_cm-1": 398, "symmetry": "A (∥ c)", "relative_intensity": 0, "raman_active": true, "kinetic_energy": "O 57%, Mg 25%, Ti 17%"}, {"frequency_cm-1": 424, "symmetry": "A (∥ c)", "relative_intensity": 6, "raman_active": true, "kinetic_energy": "O 47%, Ti 25%, Mg 19%"}, {"frequency_cm-1": 424, "symmetry": "E (⊥ c)", "relative_intensity": 100, "raman_active": true, "kinetic_energy": "O 58%, Mg 38%"}, {"frequency_cm-1": 452, "symmetry": "A (∥ c)", "relative_intensity": 5, "raman_active": true, "kinetic_energy": "O 92%"}, {"frequency_cm-1": 474, "symmetry": "E (⊥ c)", "relative_intensity": 53, "raman_active": true, "kinetic_energy": "O 85%"}, {"frequency_cm-1": 531, "symmetry": "E (⊥ c)", "relative_intensity": 37, "raman_active": true, "kinetic_energy": "O 86%", "motion": "stretches Ti–O"}, {"frequency_cm-1": 533, "symmetry": "A (∥ c)", "relative_intensity": 0, "raman_active": true, "kinetic_energy": "O 97%"}, {"frequency_cm-1": 571, "symmetry": "A (∥ c)", "relative_intensity": 49, "raman_active": true, "kinetic_energy": "O 95%", "motion": "stretches Sn–O and Ti–O"}, {"frequency_cm-1": 637, "symmetry": "E (⊥ c)", "relative_intensity": 23, "raman_active": true, "kinetic_energy": "O 96%", "motion": "stretches Sn–O"}, {"frequency_cm-1": 739, "symmetry": "A (∥ c)", "relative_intensity": 0, "raman_active": true, "kinetic_energy": "O 99%", "motion": "stretches Sn–O and Ti–O"}]}, "structure": {"cell": {"a": 5.155, "c": 13.848}, "sites": [["Mg", "3a", 0, 0, 0], ["Mg", "3a", 0, 0, 0.4967], ["Ti", "3a", 0, 0, 0.209], ["Sn", "3a", 0, 0, 0.7086], ["O", "9b", 0.0378, 0.3447, 0.2716], ["O", "9b", 0.042, 0.6754, 0.7741]], "relaxed_in": "r²SCAN", "starting_structure": "a calculated one from the Alexandria database"}, "ground_state": {"method": "r²SCAN", "program": "dft", "energy_above_hull_meV_per_atom": 30, "magnetic_order": "none"}, "notes_on_the_results": {"notes": ["The Born charges, as means over directions and each element's atoms, are 2.08 for Mg, 5.26 for Ti, 4.60 for Sn and −2.34 for O. A line's dipole needn't follow from the mean Born charges, since their principal values run from −3.97 to −1.53 for O."]}, "run_times": {"this_property": ["r²SCAN DFPT Γ-point phonons, permittivity and Born charges with their ground state (10 atoms, 98 k-points, further k-points of its own for the field's response): 14 s on 16 vCPUs (AMD EPYC)."]}}